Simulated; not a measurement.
{"material": "P4/mmm CuAu(001) on P-6m2 MoC(10-10)", "family": "joints between two conductors", "design": {"substrate": "MoC", "film": "CuAu", "fit": 1}, "method": "One abrupt interface between two stoichiometric slabs in vacuum, at 0 K, with the film strained to the substrate. Each crystal was relaxed beforehand in r²SCAN+rVV10 in VASP. The learned potential PET-MAD ranked its faces and endings, and with D3 chose the arrangement, and but for a ferromagnet set the film's thinning and inner displacements and each slab's far face, which DFT holds as they are. r²SCAN+rVV10 in our DFT code (PAW, 480 eV, dipole correction) relaxed up to 6 Å on each side of the interface, and the same atoms of each slab alone, for up to three pairs of endings. The values are those of the pair with the highest work of separation less what its two cuts cost in the potential.", "check_against_measurements": {"summary": "The works were compared with published values for 30 pairs. The 6 pairs of solid elements, whose values rest on estimated surface energies, were 0.27 J/m² off (root mean square), but the 24 of a metal on a carbide, nitride or boride, mostly measured as liquid drops and then raised by 28% (the median by which the solid metals' calculated surface energies exceed their liquids' measured surface tensions), were 1.3 J/m² too high on average, and their differences hardly beat predicting none (1.15 against 1.26 J/m²). The work functions of 41 faces, nearly all of elements, were 0.31 eV off, and 0.11 eV too low on average. Works between other compounds, and the distance, are unchecked. About a fifth of the library was added after this comparison: most of its magnets, ordered alloys and semimetals, every crystal of over 24 atoms, and those with Pr, Nd or a noble gas.", "properties": {"work of separation": {"bar": "missed, with an error in a change of 1.18 J/m², against a bar of 0.45 and 1.44 for predicting no change", "least_change_taken_as_resolved": "1.45 J/m²"}, "contact potential": {"bar": "missed, with an error in a change of 0.41 eV, against a bar of 0.30 and 0.82 for predicting no change", "least_change_taken_as_resolved": "0.45 eV"}}}, "warnings": ["Nothing tests whether the two crystals would react, or whether this interface could be grown. Other faces, endings or oxygen contents can give very different values."], "substrate": {"formula": "MoC", "space_group": "P-6m2", "face": "(10-10)", "cells_in_the_ending": 1, "outer_planes_before_relaxing": "C, Mo at 0.8 Å, C at 2.5 Å", "bare_work_function_eV": 5.36}, "film": {"formula": "CuAu", "space_group": "P4/mmm", "face": "(001)", "cells_in_the_ending": 1, "outer_planes_before_relaxing": "Cu, Au at 1.7 Å", "bare_work_function_eV": 4.39}, "fit": "1 cell of CuAu(001) on 1 of MoC(10-10), with [010] along [0001], in 8.2 Å² and 18 atoms; the film is strained by +0.4% and −2.7% in the plane and +2.4% along its normal", "values": {"work_of_separation_J_per_m2": 4.15, "shortest_distance_across_A": 2.11, "contact_potential_eV": -0.97}, "standard_errors": {}, "definitions": {"work_of_separation_J_per_m2": "The energy to part the interface into two relaxed slabs, with the film still strained.", "shortest_distance_across_A": "The shortest distance between an atom of the substrate and one of the film.", "contact_potential_eV": "The film's work function less the substrate's, on the bare faces that join."}, "search": ["the learned potential PET-MAD, with D3's dispersion, relaxed 32 placings of 2 pairs of endings, and has a work of separation of 4.57 J/m² for this one", "MoC ends, before relaxing and in one cell of its face, in C, Mo at 0.8 Å, C at 2.5 Å", "CuAu ends, before relaxing and in one cell of its face, in Cu, Au at 1.7 Å"], "other_endings": [], "bonding": "shortest distance across 2.11 Å (Cu–C, the film's atom first); contacts within 1.17 times their covalent radii and 0.7 Å of both atoms' shortest: Cu–C 24.4 per nm² at 2.11 Å, Cu–Mo 24.4 per nm² at 2.73 Å", "structure": {"cell_A": [[2.82, 0.0, 0.0], [0.0, 2.909, 0.0], [0.0, 0.0, 38.4]], "symbols": "Mo C Mo C Mo C Mo C Mo C Au Cu Au Cu Au Cu Au Cu", "substrate_atoms": 10, "positions_from_the_learned_potential_A": [[2.82, 2.9, 6.98], [1.41, 1.45, 7.68], [2.82, 1.45, 9.41], [1.41, 0.0, 10.25], [0.0, 2.91, 11.93], [1.41, 1.45, 12.76], [0.0, 1.46, 14.44], [1.41, 0.0, 15.28], [0.0, 2.91, 16.97], [1.41, 1.45, 17.72], [1.42, 2.9, 31.42], [0.01, 1.44, 29.74], [1.42, 2.9, 27.98], [0.01, 1.44, 26.23], [1.42, 2.9, 24.48], [0.01, 1.45, 22.74], [1.42, 2.9, 21.0], [0.01, 1.45, 19.24]], "relaxed_positions_A": [[2.82, 2.9, 6.98], [1.41, 1.45, 7.68], [2.82, 1.45, 9.41], [1.41, 0.0, 10.25], [0.0, 2.91, 11.93], [1.41, 1.45, 12.76], [0.0, 1.45, 14.44], [1.41, -0.0, 15.27], [0.0, 2.91, 16.94], [1.41, 1.45, 17.68], [1.42, 2.9, 31.53], [0.01, 1.45, 29.85], [1.42, 2.9, 28.1], [0.01, 1.45, 26.35], [1.42, 2.9, 24.6], [0.01, 1.45, 22.84], [1.41, 2.91, 21.06], [0.0, 1.45, 19.25]], "largest_force_eV_per_A": 0.014}, "run_times": ["structure search with the learned potential PET-MAD and D3 (18 atoms): 57 s on 16 vCPUs (AMD EPYC).", "r²SCAN+rVV10 relaxation of a slab in our DFT code, 3 runs (8 to 18 atoms): 13 to 29 s each on 16 vCPUs (AMD EPYC).", "r²SCAN+rVV10 single point of a slab in our DFT code, 3 runs (8 to 18 atoms): 8 to 26 s each on 16 vCPUs (AMD EPYC)."]}